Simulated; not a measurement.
{"formula": "GaPO2S2", "space_group": "C2", "property": "phonon spectrum", "method": {"name": "harmonic phonons by finite displacements in r²SCAN", "program": "Our DFT code for the forces and phonopy 4.13 for the dynamical matrices, with our own scripts for the force constants, their interpolation and the sums", "known_error": "In our tests of r²SCAN, 11 of 136 crystals with a measured structure had an imaginary mode, and in 7 crystals whose lowest mode was at 20i to 73i cm⁻¹, VASP's lay within 9 cm⁻¹ of it. Those tests had phonopy's usual interpolation, and not this one, which hasn't been tested against measurement. It's least sure for the softest sound waves, which it can make too stiff or too soft, above all in layers, chains or molecules."}, "notes": ["The force constants are from frozen waves at 9 distinct wavevectors, on a superlattice that is at least 10 Å across.", "The LO–TO splitting is from Born charges and ε∞ found by perturbation theory in our DFT code with r²SCAN.", "The optical frequencies at Γ are without the shift of the longitudinal modes.", "The zone's boundary is listed only where a wave doubles the cell.", "A negative frequency is an imaginary one.", "Wavevectors q are in the reciprocal axes of the conventional cell. After ≡ comes the shortest equivalent one.", "The remaining notes are on the crystal's structure and ground state.", "The gap in r²SCAN is typically 20 to 30% too narrow, by our tests."], "caution": "Some of these results are doubtful; see the notes after them.", "values": {"has_imaginary_modes": true, "most_imaginary_frequency_cm-1": -39, "most_imaginary_at": "q = (1, 0, 0) ≡ (0, 1, 0)", "highest_frequency_cm-1": 1092, "optical_frequencies_at_gamma_cm-1": [72, 162, 168, 234, 259, 294, 308, 424, 437, 448, 531, 549, 570, 965, 1033], "highest_longitudinal_frequency_at_gamma_cm-1": 1091, "frequencies_at_zone_boundary_cm-1": {"q = (1, 0, 0) ≡ (0, 1, 0)": [-39, 104, 131, 143, 169, 171, 222, 243, 269, 330, 423, 440, 456, 529, 551, 611, 1036, 1040], "q = (1/2, 1/2, 1/2)": [38, 66, 108, 138, 161, 176, 222, 236, 287, 324, 406, 441, 457, 526, 552, 600, 968, 1084], "q = (1/2, 1/2, 0)": [42, 77, 87, 119, 162, 176, 221, 246, 274, 351, 419, 432, 451, 528, 548, 627, 991, 1038], "q = (0, 0, 1/2)": [60, 72, 99, 130, 167, 169, 221, 222, 265, 380, 422, 433, 440, 523, 559, 602, 966, 1068], "q = (1, 0, 1/2)": [63, 85, 107, 123, 163, 180, 215, 258, 281, 337, 414, 422, 462, 512, 552, 638, 971, 1090]}, "dispersion_cm-1": {"(ζ, 0, 0)": {"ζ = 0": [0, 0, 0, 74, 162, 171, 237, 259, 308, 319, 424, 445, 448, 535, 549, 648, 965, 1035], "ζ = 1/4*": [39, 49, 56, 84, 151, 175, 234, 260, 284, 341, 421, 433, 455, 532, 549, 645, 968, 1036], "ζ = 1/2*": [73, 79, 93, 111, 139, 176, 227, 255, 269, 354, 418, 429, 452, 528, 550, 636, 985, 1038], "ζ = 3/4*": [38, 98, 121, 134, 158, 174, 221, 247, 268, 341, 420, 443, 448, 527, 551, 620, 1016, 1040], "ζ = 1": [-39, 104, 131, 143, 169, 171, 222, 243, 269, 330, 423, 440, 456, 529, 551, 611, 1036, 1040]}, "(0, ζ, 0)": {"ζ = 0": [0, 0, 0, 72, 168, 173, 234, 286, 294, 310, 428, 437, 468, 531, 559, 570, 1033, 1037], "ζ = 1/4*": [26, 35, 50, 77, 168, 173, 233, 279, 291, 315, 427, 437, 466, 530, 558, 576, 1034, 1036], "ζ = 1/2*": [19, 67, 94, 101, 168, 172, 230, 265, 283, 323, 424, 438, 462, 528, 556, 590, 1034, 1037], "ζ = 3/4*": [-30, 93, 124, 129, 168, 171, 225, 251, 274, 328, 423, 440, 457, 528, 553, 604, 1035, 1039], "ζ = 1": [-39, 104, 131, 143, 169, 171, 222, 243, 269, 330, 423, 440, 456, 529, 551, 611, 1036, 1040]}, "(0, 0, ζ)": {"ζ = 0": [0, 0, 0, 72, 162, 183, 235, 259, 308, 314, 424, 448, 451, 532, 549, 577, 965, 1076], "ζ = 1/8*": [30, 34, 47, 77, 158, 184, 233, 254, 291, 333, 423, 446, 451, 530, 551, 580, 964, 1076], "ζ = 1/4": [52, 60, 73, 101, 153, 185, 227, 241, 276, 355, 420, 443, 448, 526, 555, 588, 964, 1074], "ζ = 3/8*": [61, 70, 90, 124, 154, 181, 222, 228, 267, 373, 419, 439, 442, 523, 558, 597, 965, 1070], "ζ = 1/2": [60, 72, 99, 130, 167, 169, 221, 222, 265, 380, 422, 433, 440, 523, 559, 602, 966, 1068]}}, "density_of_states": {"bin_width_cm-1": 100, "percent_of_modes": [14, 19, 17, 6, 17, 12, 5, 0, 0, 5, 6], "percent_imaginary": 0.2}, "mean_frequency_cm-1": null, "zero_point_energy_meV_per_atom": null, "vibrational_entropy_J_per_K_mol_atoms": null, "isochoric_heat_capacity_J_per_K_mol_atoms": null}, "structure": {"cell": {"a": 7.231, "b": 8.285, "c": 4.821, "beta": 128.29}, "sites": [["Ga", "2a", 0, 0, 0], ["P", "2b", 0, 0.2369, 0.5], ["O", "4c", 0.1255, 0.1356, 0.8394], ["S", "4c", 0.2332, 0.3713, 0.49]], "relaxed_in": "r²SCAN", "starting_structure": "a calculated one from the Open Quantum Materials Database"}, "ground_state": {"method": "r²SCAN", "program": "our DFT code", "energy_above_hull_meV_per_atom": 77, "magnetic_order": "none"}, "notes_on_the_results": {"notes": ["For the interpolation, each force constant, apart from the dipoles' part, which is summed by Ewald's method, is shared among its pair's periodic images, with weights that fall as the seventh power of their distance, and the shares are then adjusted to meet Born and Huang's conditions of rotational invariance and zero stress. That leaves the modes at the superlattice's own wavevectors as they were calculated.", "There are imaginary modes at 1 of the 9 wavevectors that were calculated. The lowest calculated mode is 39i cm⁻¹ at the zone-boundary point q = (1, 0, 0) ≡ (0, 1, 0). It has 84% of its kinetic energy on S. S moves furthest. So the crystal would distort at 0 K, unless zero-point motion prevents it. Heat can make such a structure stable, which harmonic phonons can't show.", "The sums over the modes don't count as values, since they need every mode to be real. With every imaginary mode, which is 0.2% of all, taken as a real one of the same size, the sums over the zone give a mean frequency of 378 cm⁻¹, a zero-point energy of 70.3 meV per atom, and at 298 K an entropy of 21.9 and a heat capacity of 18.6 J/(K·mol of atoms). The lowest gap in the spectrum runs from 186 to 207 cm⁻¹.", "The dispersion's lines are in the reciprocal axes of the conventional cell, and run from Γ up to the wave that doubles the primitive cell. A point with * is interpolated, which is least sure for the lowest branches, and can make a real mode imaginary, or an imaginary one real. At ζ = 0 the longitudinal modes have their shift for that direction."]}, "run_times": {"this_property": ["Our DFT code, r²SCAN single point, 85 runs: from 10 s (6 atoms, 192 k-points) to 60 s (12 atoms, 96 k-points) on 4 vCPUs (Intel Xeon), summing to 43 min.", "Our DFT code, r²SCAN single point, 36 runs (24 atoms, 48 k-points): 7 to 31 s each on 16 vCPUs, summing to 9.4 min.", "Our DFT code, r²SCAN DFPT permittivity and Born charges with their ground state (6 atoms, 80 k-points, further k-points of its own for the field's response): 54 s on 4 vCPUs (Intel Xeon).", "phonopy, phonon spectrum and thermal properties from given force constants (6 atoms): 2 s on 4 vCPUs (AMD EPYC).", "phonopy, phonon spectrum and thermal properties from given force constants (6 atoms): 7 s on 1 vCPU (Intel Xeon).", "phonopy, phonon density of states from given force constants (6 atoms): 3 s on 1 vCPU (Intel Xeon).", "phonopy, phonon dispersion from given force constants (6 atoms): 1 s on 1 vCPU (Intel Xeon).", "Together these used 5.5 vCPU-hours."]}}